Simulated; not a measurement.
{"formula": "KHf2N3", "space_group": "Cmcm", "property": "electric field gradients and quadrupole couplings", "method": {"name": "r²SCAN", "program": "dft", "known_error": "In our tests on 74 crystals, 83 quadrupole couplings of various elements lay typically 10% from the measured ones, and within 25% four times in five, though small ones can be far off."}, "notes": ["The gradients are for atoms at rest. Vzz is the tensor's principal value of largest size. A coupling is the size of eQVzz/h, for the isotope's tabulated quadrupole moment Q (Stone, IAEA, INDC(NDS)-0833, 2021). A site's number counts its element's sites in the structure's order.", "Spin–orbit coupling is left out, which can move the gradients at and beside Hf. In our tests it moved some heavy elements' by next to nothing, and Bi's in Bi₂Se₃ by over half.", "The remaining notes are on the crystal's structure and ground state.", "The gap in r²SCAN is typically 20 to 30% too narrow, by our tests."], "values": {"sites": {"K": {"Vzz_1e21_V_per_m2": 3.53, "asymmetry": 0.61, "isotope": "39K", "quadrupole_coupling_size_MHz": 5.15, "highest_NQR_line_MHz": 2.73}, "Hf": {"Vzz_1e21_V_per_m2": -7.87, "asymmetry": 0.07, "isotope": "177Hf", "quadrupole_coupling_size_MHz": 641, "highest_NQR_line_MHz": 137}, "N1": {"Vzz_1e21_V_per_m2": -1.79, "asymmetry": 0.76, "Vzz_axis": "along a", "isotope": "14N", "quadrupole_coupling_size_MHz": 0.887, "highest_NQR_line_MHz": 0.833}, "N2": {"Vzz_1e21_V_per_m2": -0.93, "asymmetry": 0.37, "Vzz_axis": "towards a neighbouring Hf", "isotope": "14N", "quadrupole_coupling_size_MHz": 0.457, "highest_NQR_line_MHz": 0.385}}}, "structure": {"cell": {"a": 11.034, "b": 7.636, "c": 4.452}, "sites": [["K", "4c", 0, 0.1184, 0.25], ["Hf", "8g", 0.1725, 0.647, 0.25], ["N", "4c", 0, 0.7176, 0.25], ["N", "8g", 0.2086, 0.3677, 0.25]], "relaxed_in": "r²SCAN", "starting_structure": "a calculated one, made by putting other elements into a structure from the Materials Project or the Crystallography Open Database and relaxing it with the learned potential PET-OMat"}, "ground_state": {"method": "r²SCAN", "program": "dft", "energy_above_hull_meV_per_atom": 149, "magnetic_order": "none"}, "notes_on_the_results": {"notes": ["By Löwdin's projections, N1's p orbital along the axis of Vzz holds 1.43 electrons, and the two across it 1.46 each on average; N2's p orbital along the axis of Vzz holds 1.44 electrons, and the two across it 1.45 each on average. These counts move charge from anions to cations, so they compare only between sites with like neighbours, and to about 0.03 electron. In our tests an imbalance of under 0.2 electron followed the gradient poorly.", "The remaining notes are on the crystal's structure and ground state.", "The crystal lies 149 meV per atom above another structure of this formula, one from our own calculations in space group P-3m1."]}, "run_times": {"this_property": ["r²SCAN single point with electric field gradients (12 atoms, 224 k-points): 22 s on 4 vCPUs (Intel Xeon).", "r²SCAN single point (12 atoms, 224 k-points): 20 s on 4 vCPUs (Intel Xeon).", "Together these used 2.8 vCPU-minutes."]}}